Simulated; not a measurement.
{"formula": "Mn2FeIrP2", "space_group": "Pmc2_1", "property": "Mössbauer parameters", "of": {"nucleus": "193Ir"}, "method": {"name": "r²SCAN", "program": "dft", "known_error": "These runs use the DFT code's usual PAW data, as the ground state did."}, "notes": ["The hyperfine field rests on the calculated magnetic order, leaves out its orbital and dipolar parts, which can be as large, and isn't given as a value. It has hardly been tested at this nucleus, and may be several times off.", "Spin–orbit coupling is left out, which can move the gradients at and beside Ir. In our tests it moved some heavy elements' by next to nothing, and Bi's in Bi₂Se₃ by over half.", "The gradients are those of the magnetic state, whose order, uneven filling of the orbitals or slight distortion can give a site a gradient or an asymmetry that the structure's symmetry forbids.", "The remaining notes are on the crystal's structure and ground state.", "r²SCAN puts the magnetic metals Cr, Fe and Co too low in energy beside many of their compounds, so one that has been made can seem unstable, most of all where that element is among its competing phases.", "r²SCAN can give a metal moments that are too large, or that the real one lacks, and can choose the wrong order.", "r²SCAN's large moments on Mn made several metals' volumes over 5% too large in our tests."], "values": {"sites": {"Ir": {"isomer_shift_mm_per_s": -0.13, "quadrupole_splitting_mm_per_s": -0.75, "Vzz_1e21_V_per_m2": -4.87, "asymmetry": 0.02, "Vzz_axis": "towards a neighbouring P", "contact_hyperfine_field_T": null}}}, "structure": {"cell": {"a": 3.706, "b": 6.817, "c": 6.116}, "sites": [["Mn", "2a", 0, 0.0775, 0], ["Mn", "2b", 0.5, 0.4199, 0.0429], ["Fe", "2a", 0, 0.318, 0.3729], ["Ir", "2b", 0.5, 0.1841, 0.6737], ["P", "2a", 0, 0.3869, 0.7397], ["P", "2b", 0.5, 0.1403, 0.2918]], "relaxed_in": "r²SCAN", "starting_structure": "a calculated one, made by putting other elements into a structure from the Materials Project or the Crystallography Open Database and relaxing it with the learned potential PET-OMat"}, "ground_state": {"method": "r²SCAN", "program": "dft", "energy_above_hull_meV_per_atom": 19, "magnetic_order": "antiferromagnetic"}, "notes_on_the_results": {"notes": ["The parameters are for atoms at rest. Velocities are for the γ ray of 73 keV. The splitting has the sign of eQVzz, for the ground level's tabulated quadrupole moment Q of +751 mb (Stone, IAEA, INDC(NDS)-0833, 2021).", "At Ir the calculation gives a contact hyperfine field of size 47.9 T.", "By Löwdin's projections in the DFT code, Ir's d orbitals hold 8.18 electrons, and dxy + dx²−y² − (dxz + dyz)/2 − dz² is +0.02, with z along the axis of Vzz. These counts move charge from anions to cations, so they compare only between sites with like neighbours, and to about 0.03 electron. A positive imbalance makes Vzz more positive, but uneven p orbitals, which aren't counted, often outweigh it.", "The isomer shift is against Ir metal, from the density at the nucleus by a straight line that is fitted to the measured shifts of 7 sites. So few sites make the known error itself unsure, and five of them are complex ions, which we calculated in salts of our own choice."]}, "run_times": {"this_property": ["r²SCAN single point with electric field gradients (24 atoms, 648 k-points, spin-polarised): 6.4 min on 16 vCPUs (Intel Xeon).", "r²SCAN single point with electric field gradients on a coarser k-mesh as a check (24 atoms, 294 k-points, spin-polarised): 1.9 min on 16 vCPUs (Intel Xeon).", "r²SCAN single point (24 atoms, 294 k-points, spin-polarised): 1.9 min on 16 vCPUs (AMD EPYC).", "Together these used 2.7 vCPU-hours."]}}